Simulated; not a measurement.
{"formula": "CdZnS2", "space_group": "Pmc2_1", "property": "point defect", "of": {"defect": "Cd on Zn's site"}, "method": {"name": "DD-RSH-CAM supercell at one k-point, with the atoms held where r²SCAN left them after a search in PBEsol, and corrected for its size", "program": "VASP 6.6.1, with our DFT code for the band gap and the permittivities, and pydefect 0.10.1 for the correction", "known_error": "This sort of defect wasn't checked systematically, but donors' levels deeper than 0.1 eV were 0.4 eV from measured ones on average, and anion vacancies' 0.2 eV."}, "notes": ["Charges from +2 to −2 were calculated, in a supercell of 48 atoms whose images lie 9.5 Å apart. There, at one mean-value k-point, away from Γ, VASP relaxed 17 defect structures with PBEsol, and then, with r²SCAN, the best at each charge that the defect held. A relaxation stops, often at its first step in the second functional, once it is predicted to gain under 4 meV more in the first or 8 meV in the second, and that gain is counted. One that runs out of steps may have up to 50 meV left. The size correction (after Kumagai and Oba) uses a static permittivity of 8.6 to 9.1 by axis.", "An electron that might trap itself beside it wasn't sought. Only the nearest neighbours are listed, so longer bonds may be left out.", "The remaining notes are on the crystal's structure and ground state.", "The gap in r²SCAN is typically 20 to 30% too narrow, by our tests."], "caution": "Some of these results are doubtful; see the notes after them.", "structure": {"cell": {"a": 3.951, "b": 6.937, "c": 6.516}, "sites": [["Cd", "2a", 0, 0.1718, 0], ["Zn", "2b", 0.5, 0.338, 0.4961], ["S", "2a", 0, 0.1803, 0.3903], ["S", "2b", 0.5, 0.3533, 0.8548]], "relaxed_in": "r²SCAN", "starting_structure": "a calculated one from the Alexandria database"}, "values": {"host_band_gap_eV": 3.25, "stable_charges": [0], "transition_levels": []}, "ground_state": {"method": "r²SCAN", "program": "our DFT code", "energy_above_hull_meV_per_atom": 13, "magnetic_order": "none"}, "notes_on_the_results": {"notes": ["VASP then ran DD-RSH-CAM on two of the defect's structures and on the perfect cell, with the atoms held. Those are the states that were stable in r²SCAN or might become so, and the hybrid hasn't tested any other charge. The valence-band top is the perfect cell's highest level, moved by r²SCAN's step from its k-point to the true top, and the gap of 3.3 eV is DD-RSH-CAM's by our DFT code. DD-RSH-CAM's share of exact exchange falls from 100% at short range to 18% at long range, which is the inverse of the crystal's electronic permittivity, and is half way between at 0.4 Å.", "The defect is neutral at every Fermi level, with no level found in the gap. No positive state was found to be stable in the gap (though the crossing (+2/0) lies only 0.15 eV inside the valence band). No negative state was found to be stable in the gap.", "Counting from the valence-band top, the study from r²SCAN's energies, in HSE06's gap of 2.6 eV, has no level in the gap.", "At a charge of 0, it has 4 S at 2.51 Å, where Zn had 4 S at 2.33 to 2.36 Å.", "Another form of this crystal is 5 meV per atom lower, so this one may be unstable to a distortion that this supercell can't hold."]}, "run_times": {"this_property": ["Our DFT code, r²SCAN DFPT permittivity and Born charges with their ground state (8 atoms, 90 k-points, further k-points of its own for the field's response): 32 s on 16 vCPUs (AMD EPYC).", "Our DFT code, RPA@r²SCAN dielectric matrix at one q-point with its ground state (8 atoms, 2 k-points, 745 empty bands, 150 eV screening cutoff): 10 s on 16 vCPUs (AMD EPYC).", "Our DFT code, DD-RSH-CAM single point (8 atoms, 54 k-points): 31 s on 16 vCPUs (AMD EPYC).", "Our DFT code, r²SCAN single point (8 atoms, 54 k-points): 10 s on 4 vCPUs (AMD EPYC).", "Our DFT code, HSE06 single point (8 atoms, 54 k-points): 39 s on 16 vCPUs (AMD EPYC).", "Our DFT code, r²SCAN single point with band energies (8 atoms, 108 k-points, bands at 4 k-points): 12 s on 4 vCPUs (AMD EPYC).", "Our DFT code, r²SCAN DFPT Γ-point phonons, permittivity and Born charges with their ground state (8 atoms, 90 k-points, further k-points of its own for the field's response): 36 s on 16 vCPUs (AMD EPYC).", "pydefect, finite-size charge corrections, 16 runs: 2 to 3 s each on 4 vCPUs (Intel Xeon), summing to 34 s.", "Its runs, timed or not, include those on the perfect crystal, and the semilocal search for the defect's structures."]}}